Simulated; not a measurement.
{"formula": "SrAgZn", "space_group": "Imm2", "property": "surface energy and work function", "of": {"face": "(1 1 0)", "terminations": ["Sr, with Ag at 0.80 Å beneath it as cut", "Ag, with Zn at 0.47 Å beneath it as cut"]}, "method": {"name": "r²SCAN on a slab", "program": "dft", "known_error": "In our r²SCAN tests, work functions were 0.2 eV too low on average and up to 0.7 (37 faces of 16 crystals), and five elements' mean surface energies within 21% of measurement; compounds' are untested."}, "notes": ["The surface stress is rough: in our test on one face of a metal, it went from 0.8 to 1.9 N/m with the mesh and the thickness.", "The cut breaks 13.6 Sr–Ag (3.27 to 3.46 Å), 13.6 Sr–Zn (3.24 to 3.56 Å), 5.5 Ag–Zn (2.71 Å), 5.5 Sr–Sr (4.01 to 4.02 Å) and 2.7 Ag–Ag (3.14 Å) bonds per nm², for the two new faces together.", "The slab's two sides differ, so its energy and stress are their means, and any pair of numbers is in the order of the terminations.", "The slab is bare and stoichiometric. A learned potential (PET-OMat) chose its cut and starting positions, from which r²SCAN relaxed it, with its middle held. A reconstruction may have been missed, and no other thickness was tried."], "structure": {"cell": {"a": 4.69, "b": 7.884, "c": 7.992}, "sites": [["Sr", "2a", 0, 0, 0], ["Sr", "2b", 0, 0.5, 0.0918], ["Ag", "4d", 0, 0.1989, 0.3838], ["Zn", "4d", 0, 0.3164, 0.7134]], "relaxed_in": "r²SCAN", "starting_structure": "a calculated one from the Open Quantum Materials Database", "slab": {"atoms": 24, "thickness_A": 16.1, "surface_cell": {"a": 6.08, "b": 6.08, "gamma": 82.1}}}, "values": {"mean_surface_energy_J_per_m2": 0.76, "work_function_eV": [2.46, 3.35], "mean_tensile_surface_stress_averaged_over_directions_N_per_m": 0.5, "outer_atoms_move_out_from_slab_middle_A": [{"Sr": 0.0}, {"Ag": -0.3}]}, "ground_state": {"method": "r²SCAN", "program": "dft", "energy_above_hull_meV_per_atom": 11, "magnetic_order": "none"}, "notes_on_the_results": {"notes": ["Another cut of this face gives 0.77 J/m², as the mean of its two sides.", "Another cut of this face gives 0.78 J/m²."]}, "run_times": {"this_property": ["The learned potential PET-OMat, first guess at the structure, which DFT may not use (6 atoms): 12 s on 4 vCPUs (AMD EPYC).", "The learned potential PET-OMat, screening and relaxations of candidate slabs, 3 runs (at most 112 atoms): from 36 s (1 face) to 2.3 min (12 faces) on 16 vCPUs, summing to 3.8 min.", "r²SCAN relaxation in a fixed cell, 6 runs (cell with vacuum): from 34 s (18 atoms, 64 k-points, 4 steps) to 3.8 min (48 atoms, 20 k-points, 6 steps) on 16 vCPUs (Intel Xeon), summing to 12 min.", "r²SCAN single point, 12 runs: from 23 s (6 atoms, 1,377 k-points) to 3.5 min (48 atoms, 45 k-points, cell with vacuum) on 16 vCPUs, summing to 17 min.", "Together these used 8.9 vCPU-hours.", "These runs were for 6 cuts of its faces together."]}}